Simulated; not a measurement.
{"step": "C2H6* → C2H5* + H*", "face": "Ir(211)", "about": "Part of a network of reactions for the thermal atomic layer deposition of Ir on itself. The slab was cut from the crystal at rev-vdW-DF2's lattice (a = 3.859 Å), and is 8.5 Å thick, with its lowest 50% of atoms held. It has (111) terraces three atoms wide, between (100) steps. In rev-vdW-DF2's tests of this slab with Cl, CO and an adatom, a finer k-mesh than the energies' moved an energy of adsorption by up to 0.008 eV (0.4%), a wider cell (where the site was the same) by 0.009 eV (0.5%), and more held layers by 0.02 eV (1.2%), where the percentages are of those energies' mean size.", "method": "Plane-wave PAW DFT in our DFT code. rev-vdW-DF2 made the structures and vibrations, from starts that learned potentials proposed, and r²SCAN+rVV10, optB88-vdW and RPBE are single points on those structures. optB88-vdW is close kin to rev-vdW-DF2, so their agreement shows little, and RPBE has no dispersion, so it binds large fragments too weakly. A star marks what is adsorbed. Each fragment is alone in its cell on a clean face, where a film that grows is crowded and rough. Energies are electronic, with no zero-point energy unless they say so. The slab is Ir72, with its lowest 36 atoms held, in a cell of 1.09 nm² by 25 Å, with a dipole correction. Its k-mesh is 2×2 shifted for structures and 3×3 shifted for energies, which are extrapolated from a Gaussian smearing of 0.2 eV. Each energy had a search for lower electronic states. rev-vdW-DF2's also tested for a magnet, and the other methods have spin only where it found one. Wavenumbers are with the slab held still, so by the reduced mass the stretch of a bond to one of its atoms is too low, by up to about half where that atom is much the lighter. Reactants and products are each at their lowest found, and apart, from runs that aren't among those timed here. Free molecules and solids were relaxed in rev-vdW-DF2 too, in cells and meshes of their own, and each method has one cutoff for them and the slab. Atoms count as bonded within 1.22 times the sum of their covalent radii plus 0.1 Å, and hollows of different stacking aren't told apart.", "search": "The learned potential PET-MAD began 18 scans and 40 guesses with the bonds half made, and refined the lowest, which it also tried at 24 other places. Another learned potential climbed from 32 copies of the lowest tops. DFT tried 3 of the lowest paths, and a lower one may exist. Moves between sites and conformers are taken to be faster than the step. One calculator jumped between all these structures, which is the likely cause of any warning on its trajectory's energy.", "known_errors": ["Against 15 barriers of small molecules on Ru, Rh, Ir and NiAl, derived from measurements (three are those of functionals that match molecular beams, one of them RPBE), the mean absolute error was 0.41 eV (46% of the mean size) in rev-vdW-DF2, 0.50 (55%) in r²SCAN+rVV10, 0.35 (39%) in optB88-vdW and 0.16 (18%) in RPBE. On average rev-vdW-DF2 put the 7 from the gas 0.56 eV (77%) too low, the 5 splittings on the surface 0.29 eV (31%) too low and the 3 recombinations 0.28 eV (22%) too high. In rev-vdW-DF2, 29 differences between them of over 0.2 eV (0.87 on average) were 58% off, and 86% had the right sign. So rev-vdW-DF2 missed our pass mark (0.2 eV and 25%, with differences under 50% off and 85% right in sign). RPBE met it. Trends between faces are barely tested. No measured case had a halogen, a precursor or a large ligand, or was on Mo or a silicide.", "A random 162 steps were searched again on PET-MAD alone, about three times as hard and from another seed. In rev-vdW-DF2 its top was over 0.1 eV lower (about 14% of a typical barrier) in 24, and that much higher in 11. Only 10 of the lower ones were converged saddles that lead to the products, and those were at most 0.5 eV lower.", "As a test of the program alone, VASP made r²SCAN+rVV10 single points on the same structures for 1099 steps of smaller fragments without spin. Its barriers differed from our DFT code's by a mean 0.004 eV (0.6% of their mean size), and by at most 0.03."], "outcome": "The top is a saddle that was converged on DFT's forces, with a negative curvature along its mode. DFT relaxations from its two sides gave the structures before and after it. Those could stop at 0.05 eV/Å, so either may be a shelf and no true minimum.", "top_above_the_reactants_eV": {"rev-vdW-DF2": 0.23, "r²SCAN+rVV10": 0.23, "optB88-vdW": 0.28, "RPBE": 0.33, "range": "0.10 eV, 37% of their mean size (0.05 eV without RPBE)"}, "top_above_the_free_molecule_eV": {"rev-vdW-DF2": -0.15, "r²SCAN+rVV10": -0.34, "optB88-vdW": -0.11, "RPBE": 0.52, "range": "0.86 eV, 307% of their mean size (0.23 eV without RPBE)", "signs": "differ, but only by RPBE's"}, "reaction_energy_eV": {"rev-vdW-DF2": -0.81, "r²SCAN+rVV10": -0.95, "optB88-vdW": -0.7, "RPBE": -0.61, "range": "0.34 eV, 44% of their mean size (0.25 eV without RPBE)", "signs": "agree"}, "rates": {"about": "By transition-state theory, at kT/h over the highest in free energy of the top and the two sides, with no tunnelling, diffusion or count of equivalent paths. Where two fragments meet, a constant is per site, and is to be multiplied by both coverages. The adsorbate's atoms vibrate harmonically on a rigid slab, with imaginary modes and those under 50 cm⁻¹ raised to that, which understates the entropy of what is loosely bound.", "°C": [200, 300, 400], "forward": {"rev-vdW-DF2_zero_point_change_to_the_top_eV": -0.1, "rev-vdW-DF2_prefactor_over_the_top_at_300_°C_per_s": "1.6e+12", "log10_rate_constant_per_s": {"rev-vdW-DF2": [10.7, 11.0, 11.2], "r²SCAN+rVV10": [10.8, 11.0, 11.3], "optB88-vdW": [10.2, 10.5, 10.8], "RPBE": [9.7, 10.1, 10.5], "range": [1.1, 0.9, 0.8], "range_without_RPBE": [0.6, 0.5, 0.5]}}, "backward": {"rev-vdW-DF2_zero_point_change_to_the_top_eV": 0.04, "rev-vdW-DF2_prefactor_over_the_top_at_300_°C_per_s": "2.7e+13", "log10_rate_constant_per_s": {"rev-vdW-DF2": [1.9, 4.0, 5.4], "r²SCAN+rVV10": [0.5, 2.8, 4.4], "optB88-vdW": [2.5, 4.4, 5.8], "RPBE": [2.9, 4.8, 6.1], "range": [2.4, 2.0, 1.7], "range_without_RPBE": [2.0, 1.6, 1.4]}}, "from_the_gas": {"about": "Of an ideal gas that is trapped at every collision, and then either leaves or takes this step, on 15 sites a nm².", "collisions_per_site_and_s_at_10_Pa": [15000.0, 13000.0, 12000.0], "log10_chance_per_collision": {"rev-vdW-DF2": [-0.3, -0.5, -0.6], "r²SCAN+rVV10": [0.0, 0.0, -0.1], "optB88-vdW": [-0.6, -0.8, -0.9], "RPBE": [-7.1, -6.2, -5.5], "range": [7.1, 6.2, 5.4], "range_without_RPBE": [0.6, 0.8, 0.8]}}}, "in_rev-vdW-DF2": {"apart": {"C2H6*": "H to 1 Ir", "C2H5*": "C to 2 Ir; H to 1 Ir", "H*": "H to 2 Ir"}, "along_the_path": {"before": {"eV_against_the_top_on_the_structures_mesh": -0.23, "parting_C5–H6_Å": 1.14, "bonded": "no bond to the slab"}, "top": {"eV_against_the_top_on_the_structures_mesh": 0.0, "parting_C5–H6_Å": 1.45, "bonded": "C to 1 Ir; H to 1 Ir"}, "after": {"eV_against_the_top_on_the_structures_mesh": -0.99, "parting_C5–H6_Å": 2.73, "bonded": "C to 2 Ir; H to 2 Ir; H to 1 Ir"}}, "at_the_top": {"bonds_to_the_slab_Å": {"C5–Ir(s)": [2.3], "H6–Ir(s)": [1.72]}, "own_bonds_Å": {"C1–H2": 1.1, "C1–H3": 1.1, "C1–H4": 1.1, "C1–C5": 1.52, "C5–H7": 1.1, "C5–H8": 1.1}, "bader_charge_e": 0.03, "bader_charges_e": {"C1": 0.04, "H2": 0.01, "H3": 0.02, "H4": 0.01, "C5": -0.14, "H6": 0.01, "H7": 0.05, "H8": 0.04}, "work_function_eV": {"clean": 5.53, "with_it": 4.97}, "d_band_centre_of_the_bonded_atoms_when_clean_eV": -1.9, "largest_move_of_a_slab_atom_Å": 0.08, "wavenumbers_cm-1": "825i 38 72 120 189 230 387 569 684 885 960 1032 1151 1207 1362 1389 1425 1434 1715 2924 2942 2985 2993 3017", "structure_Å": "C1 0.00 0.00 2.49; H2 -0.23 1.02 2.14; H3 0.89 -0.35 1.95; H4 0.24 0.06 3.56; C5 -1.18 -0.93 2.29; H6 -2.11 -0.44 1.29; H7 -0.96 -1.99 2.50; H8 -2.02 -0.66 2.95; Ir(s) -1.46 -1.47 0.07"}}, "notes": ["In RPBE the reactant lies above the free molecule at this structure, so that method's rates here mean little.", "No barrier was sought between the gas and its adsorbed state."], "run_times": ["a search for a fragment's poses with the learned potential PET-MAD (80 atoms): 223 s on 16 vCPUs (AMD EPYC).", "a search for a step's saddles with the learned potential PET-MAD (80 atoms): 474 s on 16 vCPUs (AMD EPYC).", "rev-vdW-DF2 search for a saddle and its ends in our DFT code, with the learned potential PET-MAD choosing the steps (80 atoms): 2,416 s on 16 vCPUs (Intel Xeon).", "rev-vdW-DF2 relaxation of a slab in our DFT code (72 atoms): 37 s on 16 vCPUs (AMD EPYC).", "rev-vdW-DF2 single point on a slab in our DFT code, with a search for lower electronic states, 3 runs (72 to 80 atoms): 23 to 490 s each on 16 vCPUs (AMD EPYC, Intel Xeon).", "r²SCAN+rVV10 single point on a slab in our DFT code, with a search for lower electronic states, 2 runs (72 to 80 atoms): 120 to 211 s each on 16 vCPUs (AMD EPYC).", "optB88-vdW single point on a slab in our DFT code, with a search for lower electronic states, 2 runs (72 to 80 atoms): 48 to 128 s each on 16 vCPUs (AMD EPYC).", "RPBE single point on a slab in our DFT code, with a search for lower electronic states, 2 runs (72 to 80 atoms): 37 to 46 s each on 16 vCPUs (AMD EPYC).", "searches for saddles and their ends with a learned potential, and not DFT (80 atoms): 28 s on one shared H100.", "rev-vdW-DF2 force constants of an adsorbate by finite differences in our DFT code, 2 runs (80 atoms): 451 to 1,006 s each on 16 vCPUs (AMD EPYC, Intel Xeon)."]}